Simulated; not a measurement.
{"series": "Core levels after adsorption of Ru(chd)(CO)3 on metals with adsorbed O", "what_changes": "the metal, with its usual cover of O", "about": "These values are gathered from the members' own records, and the series may have further members that aren't given here. A pair of members is compared in the methods that have both. The methods disagree on it if two put it in opposite orders, each by more than any stated margin, and it's otherwise too close to tell if one is within that margin. Signs are counted likewise. A percentage is null where the mean size is within the margin. Agreement between methods doesn't show that they're right.", "quantities": [{"quantity": "Ru 3d5/2 binding energy from the Fermi level, in eV", "methods_and_checks": ["Plane-wave PAW DFT in VASP 6.6.1, as the difference of total energies with and without a core hole, corrected on a surface for the hole's periodic images. Each functional takes the same structure, which r²SCAN+rVV10 in our DFT code relaxed, mostly from a learned potential's proposal. Each element's binding energies are tied to one measured line, so the functionals' agreement on their size shows little, and it's their changes between members that test them. The runs have a frozen core, and on our test molecules r²SCAN's 2p shifts of Al, Si, P and S were on average 6 to 7% larger than all-electron PySCF's, by up to 0.6 eV, and some metals' were off by as large a share or more. A small shift whose initial- and final-state parts nearly cancel can be off by a larger one. A member with unlike atoms of an element gives the sort that its note names. Unless the quantity names an element, that atom can be of another element from one member to the next, as the one that binds comes first. Outside metals each face has its own zero, its vacuum level, so a change of binding energy between faces includes that of their potentials, and spectra wouldn't show it as it stands. Members can differ in their site and coverage, and their own records have the known errors."], "members": [{"member": "Mo(110), with half a layer of O in threefold hollows (2×1)", "note": "3d5/2 of Ru in Ru(chd)(CO)3, bonded to 7 C; its sort is unchecked against measurements", "r²SCAN": 280.56, "RPBE": 280.53, "PBEsol": 280.47}, {"member": "Ru(0001), with a quarter layer of O in hcp hollows (2×2)", "note": "3d5/2 of Ru in Ru(chd)(CO)3, bonded to 7 C, and to 3 Ru of the surface; its sort is unchecked against measurements", "r²SCAN": 280.71, "RPBE": 280.68, "PBEsol": 280.61}], "agreement": {"margin": 0.1, "all methods": {"on_each_member's_sign": {"agree": 2, "disagree": 0}, "on_each_pair's_order": {"agree": 1, "disagree": 0}}, "RPBE against r²SCAN": {"on_each_member's_sign": {"agree": 2, "disagree": 0}, "on_each_pair's_order": {"agree": 1, "disagree": 0}, "mean_difference": -0.03, "mean_absolute_difference_as_percent_of_the_mean_size": 0.0, "mean_absolute_difference_in_changes_between_members_as_percent_of_their_mean_size": 0.0}, "PBEsol against r²SCAN": {"on_each_member's_sign": {"agree": 2, "disagree": 0}, "on_each_pair's_order": {"agree": 1, "disagree": 0}, "mean_difference": -0.095, "mean_absolute_difference_as_percent_of_the_mean_size": 0.0, "mean_absolute_difference_in_changes_between_members_as_percent_of_their_mean_size": 6.7}}}, {"quantity": "shift from free Ru(chd)(CO)3's Ru bonded to 7 C, in eV", "methods_and_checks": ["Plane-wave PAW DFT in VASP 6.6.1, as the difference of total energies with and without a core hole, corrected on a surface for the hole's periodic images. Each functional takes the same structure, which r²SCAN+rVV10 in our DFT code relaxed, mostly from a learned potential's proposal. Each element's binding energies are tied to one measured line, so the functionals' agreement on their size shows little, and it's their changes between members that test them. The runs have a frozen core, and on our test molecules r²SCAN's 2p shifts of Al, Si, P and S were on average 6 to 7% larger than all-electron PySCF's, by up to 0.6 eV, and some metals' were off by as large a share or more. A small shift whose initial- and final-state parts nearly cancel can be off by a larger one. A member with unlike atoms of an element gives the sort that its note names. Unless the quantity names an element, that atom can be of another element from one member to the next, as the one that binds comes first. Outside metals each face has its own zero, its vacuum level, so a change of binding energy between faces includes that of their potentials, and spectra wouldn't show it as it stands. Members can differ in their site and coverage, and their own records have the known errors."], "members": [{"member": "Mo(110), with half a layer of O in threefold hollows (2×1)", "note": "3d5/2 of Ru in Ru(chd)(CO)3, bonded to 7 C; counted from free Ru(chd)(CO)3's Ru bonded to 7 C; its sort is unchecked against measurements", "r²SCAN": -1.76, "RPBE": -1.79, "PBEsol": -1.61}, {"member": "Ru(0001), with a quarter layer of O in hcp hollows (2×2)", "note": "3d5/2 of Ru in Ru(chd)(CO)3, bonded to 7 C, and to 3 Ru of the surface; counted from free Ru(chd)(CO)3's Ru bonded to 7 C; its sort is unchecked against measurements", "r²SCAN": -1.5, "RPBE": -1.52, "PBEsol": -1.33}], "agreement": {"margin": 0.1, "all methods": {"on_each_member's_sign": {"agree": 2, "disagree": 0}, "on_each_pair's_order": {"agree": 1, "disagree": 0}}, "RPBE against r²SCAN": {"on_each_member's_sign": {"agree": 2, "disagree": 0}, "on_each_pair's_order": {"agree": 1, "disagree": 0}, "mean_difference": -0.025, "mean_absolute_difference_as_percent_of_the_mean_size": 1.5, "mean_absolute_difference_in_changes_between_members_as_percent_of_their_mean_size": 3.8}, "PBEsol against r²SCAN": {"on_each_member's_sign": {"agree": 2, "disagree": 0}, "on_each_pair's_order": {"agree": 1, "disagree": 0}, "mean_difference": 0.16, "mean_absolute_difference_as_percent_of_the_mean_size": 9.8, "mean_absolute_difference_in_changes_between_members_as_percent_of_their_mean_size": 7.7}}}, {"quantity": "O 1s binding energy from the Fermi level, in eV", "methods_and_checks": ["Plane-wave PAW DFT in VASP 6.6.1, as the difference of total energies with and without a core hole, corrected on a surface for the hole's periodic images. Each functional takes the same structure, which r²SCAN+rVV10 in our DFT code relaxed, mostly from a learned potential's proposal. Each element's binding energies are tied to one measured line, so the functionals' agreement on their size shows little, and it's their changes between members that test them. The runs have a frozen core, and on our test molecules r²SCAN's 2p shifts of Al, Si, P and S were on average 6 to 7% larger than all-electron PySCF's, by up to 0.6 eV, and some metals' were off by as large a share or more. A small shift whose initial- and final-state parts nearly cancel can be off by a larger one. A member with unlike atoms of an element gives the sort that its note names. Unless the quantity names an element, that atom can be of another element from one member to the next, as the one that binds comes first. Outside metals each face has its own zero, its vacuum level, so a change of binding energy between faces includes that of their potentials, and spectra wouldn't show it as it stands. Members can differ in their site and coverage, and their own records have the known errors."], "members": [{"member": "Mo(110), with half a layer of O in threefold hollows (2×1)", "note": "1s of O in Ru(chd)(CO)3, bonded to C, and to 2 Mo of the surface; its sort is unchecked against measurements", "r²SCAN": 531.45, "RPBE": 531.48, "PBEsol": 531.66}, {"member": "Ru(0001), with a quarter layer of O in hcp hollows (2×2)", "note": "1s of O in Ru(chd)(CO)3, bonded to C, and to Ru of the surface; its sort is unchecked against measurements", "r²SCAN": 531.07, "RPBE": 531.09, "PBEsol": 531.23}], "agreement": {"margin": 0.1, "all methods": {"on_each_member's_sign": {"agree": 2, "disagree": 0}, "on_each_pair's_order": {"agree": 1, "disagree": 0}}, "RPBE against r²SCAN": {"on_each_member's_sign": {"agree": 2, "disagree": 0}, "on_each_pair's_order": {"agree": 1, "disagree": 0}, "mean_difference": 0.025, "mean_absolute_difference_as_percent_of_the_mean_size": 0.0, "mean_absolute_difference_in_changes_between_members_as_percent_of_their_mean_size": 2.6}, "PBEsol against r²SCAN": {"on_each_member's_sign": {"agree": 2, "disagree": 0}, "on_each_pair's_order": {"agree": 1, "disagree": 0}, "mean_difference": 0.185, "mean_absolute_difference_as_percent_of_the_mean_size": 0.0, "mean_absolute_difference_in_changes_between_members_as_percent_of_their_mean_size": 13.2}}}, {"quantity": "shift from free Ru(chd)(CO)3's O bonded to C, in eV", "methods_and_checks": ["Plane-wave PAW DFT in VASP 6.6.1, as the difference of total energies with and without a core hole, corrected on a surface for the hole's periodic images. Each functional takes the same structure, which r²SCAN+rVV10 in our DFT code relaxed, mostly from a learned potential's proposal. Each element's binding energies are tied to one measured line, so the functionals' agreement on their size shows little, and it's their changes between members that test them. The runs have a frozen core, and on our test molecules r²SCAN's 2p shifts of Al, Si, P and S were on average 6 to 7% larger than all-electron PySCF's, by up to 0.6 eV, and some metals' were off by as large a share or more. A small shift whose initial- and final-state parts nearly cancel can be off by a larger one. A member with unlike atoms of an element gives the sort that its note names. Unless the quantity names an element, that atom can be of another element from one member to the next, as the one that binds comes first. Outside metals each face has its own zero, its vacuum level, so a change of binding energy between faces includes that of their potentials, and spectra wouldn't show it as it stands. Members can differ in their site and coverage, and their own records have the known errors."], "members": [{"member": "Mo(110), with half a layer of O in threefold hollows (2×1)", "note": "1s of O in Ru(chd)(CO)3, bonded to C, and to 2 Mo of the surface; counted from free Ru(chd)(CO)3's O bonded to C; its sort is unchecked against measurements", "r²SCAN": -2.63, "RPBE": -2.61, "PBEsol": -2.38}, {"member": "Ru(0001), with a quarter layer of O in hcp hollows (2×2)", "note": "1s of O in Ru(chd)(CO)3, bonded to C, and to Ru of the surface; counted from free Ru(chd)(CO)3's O bonded to C; its sort is unchecked against measurements", "r²SCAN": -2.9, "RPBE": -2.89, "PBEsol": -2.66}], "agreement": {"margin": 0.1, "all methods": {"on_each_member's_sign": {"agree": 2, "disagree": 0}, "on_each_pair's_order": {"agree": 1, "disagree": 0}}, "RPBE against r²SCAN": {"on_each_member's_sign": {"agree": 2, "disagree": 0}, "on_each_pair's_order": {"agree": 1, "disagree": 0}, "mean_difference": 0.015, "mean_absolute_difference_as_percent_of_the_mean_size": 0.5, "mean_absolute_difference_in_changes_between_members_as_percent_of_their_mean_size": 3.7}, "PBEsol against r²SCAN": {"on_each_member's_sign": {"agree": 2, "disagree": 0}, "on_each_pair's_order": {"agree": 1, "disagree": 0}, "mean_difference": 0.245, "mean_absolute_difference_as_percent_of_the_mean_size": 8.9, "mean_absolute_difference_in_changes_between_members_as_percent_of_their_mean_size": 3.7}}}, {"quantity": "C 1s binding energy from the Fermi level, in eV", "methods_and_checks": ["Plane-wave PAW DFT in VASP 6.6.1, as the difference of total energies with and without a core hole, corrected on a surface for the hole's periodic images. Each functional takes the same structure, which r²SCAN+rVV10 in our DFT code relaxed, mostly from a learned potential's proposal. Each element's binding energies are tied to one measured line, so the functionals' agreement on their size shows little, and it's their changes between members that test them. The runs have a frozen core, and on our test molecules r²SCAN's 2p shifts of Al, Si, P and S were on average 6 to 7% larger than all-electron PySCF's, by up to 0.6 eV, and some metals' were off by as large a share or more. A small shift whose initial- and final-state parts nearly cancel can be off by a larger one. A member with unlike atoms of an element gives the sort that its note names. Unless the quantity names an element, that atom can be of another element from one member to the next, as the one that binds comes first. Outside metals each face has its own zero, its vacuum level, so a change of binding energy between faces includes that of their potentials, and spectra wouldn't show it as it stands. Members can differ in their site and coverage, and their own records have the known errors."], "members": [{"member": "Mo(110), with half a layer of O in threefold hollows (2×1)", "note": "1s of C in Ru(chd)(CO)3, bonded to O and Ru, and to 3 Mo of the surface; its sort is unchecked against measurements", "r²SCAN": 284.67, "RPBE": 284.71, "PBEsol": 284.93}, {"member": "Ru(0001), with a quarter layer of O in hcp hollows (2×2)", "note": "1s of C in Ru(chd)(CO)3, bonded to O and Ru, and to 3 Ru of the surface; its sort is unchecked against measurements", "r²SCAN": 285.47, "RPBE": 285.47, "PBEsol": 285.67}], "agreement": {"margin": 0.1, "all methods": {"on_each_member's_sign": {"agree": 2, "disagree": 0}, "on_each_pair's_order": {"agree": 1, "disagree": 0}}, "RPBE against r²SCAN": {"on_each_member's_sign": {"agree": 2, "disagree": 0}, "on_each_pair's_order": {"agree": 1, "disagree": 0}, "mean_difference": 0.02, "mean_absolute_difference_as_percent_of_the_mean_size": 0.0, "mean_absolute_difference_in_changes_between_members_as_percent_of_their_mean_size": 5.0}, "PBEsol against r²SCAN": {"on_each_member's_sign": {"agree": 2, "disagree": 0}, "on_each_pair's_order": {"agree": 1, "disagree": 0}, "mean_difference": 0.23, "mean_absolute_difference_as_percent_of_the_mean_size": 0.1, "mean_absolute_difference_in_changes_between_members_as_percent_of_their_mean_size": 7.5}}}, {"quantity": "shift from free Ru(chd)(CO)3's C bonded to O and Ru, in eV", "methods_and_checks": ["Plane-wave PAW DFT in VASP 6.6.1, as the difference of total energies with and without a core hole, corrected on a surface for the hole's periodic images. Each functional takes the same structure, which r²SCAN+rVV10 in our DFT code relaxed, mostly from a learned potential's proposal. Each element's binding energies are tied to one measured line, so the functionals' agreement on their size shows little, and it's their changes between members that test them. The runs have a frozen core, and on our test molecules r²SCAN's 2p shifts of Al, Si, P and S were on average 6 to 7% larger than all-electron PySCF's, by up to 0.6 eV, and some metals' were off by as large a share or more. A small shift whose initial- and final-state parts nearly cancel can be off by a larger one. A member with unlike atoms of an element gives the sort that its note names. Unless the quantity names an element, that atom can be of another element from one member to the next, as the one that binds comes first. Outside metals each face has its own zero, its vacuum level, so a change of binding energy between faces includes that of their potentials, and spectra wouldn't show it as it stands. Members can differ in their site and coverage, and their own records have the known errors."], "members": [{"member": "Mo(110), with half a layer of O in threefold hollows (2×1)", "note": "1s of C in Ru(chd)(CO)3, bonded to O and Ru, and to 3 Mo of the surface; counted from free Ru(chd)(CO)3's C bonded to O and Ru; its sort is unchecked against measurements", "r²SCAN": -3.27, "RPBE": -3.11, "PBEsol": -2.94}, {"member": "Ru(0001), with a quarter layer of O in hcp hollows (2×2)", "note": "1s of C in Ru(chd)(CO)3, bonded to O and Ru, and to 3 Ru of the surface; counted from free Ru(chd)(CO)3's C bonded to O and Ru; its sort is unchecked against measurements", "r²SCAN": -2.37, "RPBE": -2.25, "PBEsol": -2.07}], "agreement": {"margin": 0.1, "all methods": {"on_each_member's_sign": {"agree": 2, "disagree": 0}, "on_each_pair's_order": {"agree": 1, "disagree": 0}}, "RPBE against r²SCAN": {"on_each_member's_sign": {"agree": 2, "disagree": 0}, "on_each_pair's_order": {"agree": 1, "disagree": 0}, "mean_difference": 0.14, "mean_absolute_difference_as_percent_of_the_mean_size": 5.0, "mean_absolute_difference_in_changes_between_members_as_percent_of_their_mean_size": 4.4}, "PBEsol against r²SCAN": {"on_each_member's_sign": {"agree": 2, "disagree": 0}, "on_each_pair's_order": {"agree": 1, "disagree": 0}, "mean_difference": 0.315, "mean_absolute_difference_as_percent_of_the_mean_size": 11.2, "mean_absolute_difference_in_changes_between_members_as_percent_of_their_mean_size": 3.3}}}, {"quantity": "shift from free Ru(chd)(CO)3's C bonded to H, 2 C and Ru, in eV", "methods_and_checks": ["Plane-wave PAW DFT in VASP 6.6.1, as the difference of total energies with and without a core hole, corrected on a surface for the hole's periodic images. Each functional takes the same structure, which r²SCAN+rVV10 in our DFT code relaxed, mostly from a learned potential's proposal. Each element's binding energies are tied to one measured line, so the functionals' agreement on their size shows little, and it's their changes between members that test them. The runs have a frozen core, and on our test molecules r²SCAN's 2p shifts of Al, Si, P and S were on average 6 to 7% larger than all-electron PySCF's, by up to 0.6 eV, and some metals' were off by as large a share or more. A small shift whose initial- and final-state parts nearly cancel can be off by a larger one. A member with unlike atoms of an element gives the sort that its note names. Unless the quantity names an element, that atom can be of another element from one member to the next, as the one that binds comes first. Outside metals each face has its own zero, its vacuum level, so a change of binding energy between faces includes that of their potentials, and spectra wouldn't show it as it stands. Members can differ in their site and coverage, and their own records have the known errors."], "members": [{"member": "Mo(110), with half a layer of O in threefold hollows (2×1)", "note": "1s of C in Ru(chd)(CO)3, bonded to H, 2 C and Ru; counted from free Ru(chd)(CO)3's C bonded to H, 2 C and Ru (the one at 290.13 eV in r²SCAN, 1.43, 1.51 and 2.22 Å from its heavy neighbours); its sort is unchecked against measurements. Of its like atoms that share a line, only the one with the hole gives the shift. They differ in the gas, so a step to another member can include a change of atom.", "r²SCAN": -0.99, "RPBE": -1.08, "PBEsol": -0.94}, {"member": "Ru(0001), with a quarter layer of O in hcp hollows (2×2)", "note": "1s of C in Ru(chd)(CO)3, bonded to H, 2 C and Ru; counted from free Ru(chd)(CO)3's C bonded to H, 2 C and Ru (the one at 290.13 eV in r²SCAN, 1.43, 1.51 and 2.22 Å from its heavy neighbours); its sort is unchecked against measurements. Of its like atoms that share a line, only the one with the hole gives the shift. They differ in the gas, so a step to another member can include a change of atom.", "r²SCAN": -1.01, "RPBE": -1.06, "PBEsol": -0.89}], "agreement": {"margin": 0.1, "all methods": {"on_each_member's_sign": {"agree": 2, "disagree": 0}, "on_each_pair's_order": {"agree": 0, "disagree": 0, "too_close_to_tell": 1}}, "RPBE against r²SCAN": {"on_each_member's_sign": {"agree": 2, "disagree": 0}, "on_each_pair's_order": {"agree": 0, "disagree": 0, "too_close_to_tell": 1}, "mean_difference": -0.07, "mean_absolute_difference_as_percent_of_the_mean_size": 7.0, "mean_absolute_difference_in_changes_between_members_as_percent_of_their_mean_size": null}, "PBEsol against r²SCAN": {"on_each_member's_sign": {"agree": 2, "disagree": 0}, "on_each_pair's_order": {"agree": 0, "disagree": 0, "too_close_to_tell": 1}, "mean_difference": 0.085, "mean_absolute_difference_as_percent_of_the_mean_size": 8.5, "mean_absolute_difference_in_changes_between_members_as_percent_of_their_mean_size": null}}}, {"quantity": "shift from free Ru(chd)(CO)3's C bonded to 2 H and 2 C, in eV", "methods_and_checks": ["Plane-wave PAW DFT in VASP 6.6.1, as the difference of total energies with and without a core hole, corrected on a surface for the hole's periodic images. Each functional takes the same structure, which r²SCAN+rVV10 in our DFT code relaxed, mostly from a learned potential's proposal. Each element's binding energies are tied to one measured line, so the functionals' agreement on their size shows little, and it's their changes between members that test them. The runs have a frozen core, and on our test molecules r²SCAN's 2p shifts of Al, Si, P and S were on average 6 to 7% larger than all-electron PySCF's, by up to 0.6 eV, and some metals' were off by as large a share or more. A small shift whose initial- and final-state parts nearly cancel can be off by a larger one. A member with unlike atoms of an element gives the sort that its note names. Unless the quantity names an element, that atom can be of another element from one member to the next, as the one that binds comes first. Outside metals each face has its own zero, its vacuum level, so a change of binding energy between faces includes that of their potentials, and spectra wouldn't show it as it stands. Members can differ in their site and coverage, and their own records have the known errors."], "members": [{"member": "Mo(110), with half a layer of O in threefold hollows (2×1)", "note": "1s of C in Ru(chd)(CO)3, bonded to 2 H and 2 C; counted from free Ru(chd)(CO)3's C bonded to 2 H and 2 C; its own record has a doubt; its sort is unchecked against measurements. With a hole in every cell the work function is under 2 eV, so the species probably draws too many electrons.", "r²SCAN": -0.38, "RPBE": -0.43, "PBEsol": -0.32}, {"member": "Ru(0001), with a quarter layer of O in hcp hollows (2×2)", "note": "1s of C in Ru(chd)(CO)3, bonded to 2 H and 2 C; counted from free Ru(chd)(CO)3's C bonded to 2 H and 2 C; its sort is unchecked against measurements", "r²SCAN": -0.71, "RPBE": -0.75, "PBEsol": -0.61}], "agreement": {"margin": 0.1, "all methods": {"on_each_member's_sign": {"agree": 2, "disagree": 0}, "on_each_pair's_order": {"agree": 1, "disagree": 0}}, "RPBE against r²SCAN": {"on_each_member's_sign": {"agree": 2, "disagree": 0}, "on_each_pair's_order": {"agree": 1, "disagree": 0}, "mean_difference": -0.045, "mean_absolute_difference_as_percent_of_the_mean_size": 8.3, "mean_absolute_difference_in_changes_between_members_as_percent_of_their_mean_size": 3.0}, "PBEsol against r²SCAN": {"on_each_member's_sign": {"agree": 2, "disagree": 0}, "on_each_pair's_order": {"agree": 1, "disagree": 0}, "mean_difference": 0.08, "mean_absolute_difference_as_percent_of_the_mean_size": 14.7, "mean_absolute_difference_in_changes_between_members_as_percent_of_their_mean_size": 12.1}}}, {"quantity": "shift from the substrate's own line, of a surface atom that the species has changed, in eV", "methods_and_checks": ["Plane-wave PAW DFT in VASP 6.6.1, as the difference of total energies with and without a core hole, corrected on a surface for the hole's periodic images. Each functional takes the same structure, which r²SCAN+rVV10 in our DFT code relaxed, mostly from a learned potential's proposal. Each element's binding energies are tied to one measured line, so the functionals' agreement on their size shows little, and it's their changes between members that test them. The runs have a frozen core, and on our test molecules r²SCAN's 2p shifts of Al, Si, P and S were on average 6 to 7% larger than all-electron PySCF's, by up to 0.6 eV, and some metals' were off by as large a share or more. A small shift whose initial- and final-state parts nearly cancel can be off by a larger one. A member with unlike atoms of an element gives the sort that its note names. Unless the quantity names an element, that atom can be of another element from one member to the next, as the one that binds comes first. Outside metals each face has its own zero, its vacuum level, so a change of binding energy between faces includes that of their potentials, and spectra wouldn't show it as it stands. Members can differ in their site and coverage, and their own records have the known errors."], "members": [{"member": "Mo(110), with half a layer of O in threefold hollows (2×1)", "note": "3d5/2 of surface Mo bonded to O and 10 Mo, and to C of the species; its sort is unchecked against measurements", "r²SCAN": 0.02, "RPBE": -0.01, "PBEsol": -0.01}, {"member": "Ru(0001), with a quarter layer of O in hcp hollows (2×2)", "note": "3d5/2 of surface Ru bonded to 9 Ru, and to O and C of the species; its sort is unchecked against measurements", "r²SCAN": -0.17, "RPBE": -0.15, "PBEsol": -0.14}], "agreement": {"margin": 0.1, "all methods": {"on_each_member's_sign": {"agree": 1, "disagree": 0, "too_close_to_tell": 1}, "on_each_pair's_order": {"agree": 1, "disagree": 0}}, "RPBE against r²SCAN": {"on_each_member's_sign": {"agree": 1, "disagree": 0, "too_close_to_tell": 1}, "on_each_pair's_order": {"agree": 1, "disagree": 0}, "mean_difference": -0.005, "mean_absolute_difference_as_percent_of_the_mean_size": null, "mean_absolute_difference_in_changes_between_members_as_percent_of_their_mean_size": 26.3}, "PBEsol against r²SCAN": {"on_each_member's_sign": {"agree": 1, "disagree": 0, "too_close_to_tell": 1}, "on_each_pair's_order": {"agree": 1, "disagree": 0}, "mean_difference": 0.0, "mean_absolute_difference_as_percent_of_the_mean_size": null, "mean_absolute_difference_in_changes_between_members_as_percent_of_their_mean_size": 31.6}}}]}